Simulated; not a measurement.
{"formula": "SrAgSBr", "space_group": "R-3m", "property": "spin–orbit splittings at the band edges", "method": {"name": "r²SCAN with spin–orbit coupling", "program": "dft", "known_error": "In our tests on 11 semiconductors with no atom heavier than tellurium, r²SCAN's split-off energies were typically 5% under the measured ones (in Carrier and Wei, arXiv:cond-mat/0403409), while its gaps are usually too narrow, and its spin splittings have had only one test against measurement (Sakano et al., arXiv:1205.3005)."}, "notes": ["The bands, and so the gap, were made self-consistent with spin–orbit coupling, with no atom moved.", "The crystal has an inversion, which with time reversal keeps every level twofold, so no band's spins are split.", "Coordinates of k are in the reciprocal axes of the conventional cell.", "The remaining notes are on the crystal's structure and ground state.", "r²SCAN+rVV10 puts Cu's and Ag's filled d levels too high, so such a compound's gap is typically 0.6 to 1.1 eV too narrow, and can close."], "structure": {"cell": {"a": 4.331, "c": 39.82}, "sites": [["Ag", "6c", 0, 0, 0.1879], ["Sr", "6c", 0, 0, 0.4135], ["S", "6c", 0, 0, 0.1215], ["Br", "6c", 0, 0, 0.2952]], "relaxed_in": "r²SCAN+rVV10", "starting_structure": "a calculated one from the Alexandria database"}, "values": {"r²SCAN_gap_without_the_coupling_eV": 2.11, "r²SCAN_gap_with_the_coupling_eV": 2.09, "valence_top_at": "near k = (0.04, 0.04, 0)", "conduction_bottom_at": "Γ", "valence_spin_splitting_meV": 0, "valence_spin_splitting_coefficient_α_eV_Å": 0, "conduction_spin_splitting_meV": 0, "conduction_spin_splitting_coefficient_α_eV_Å": 0}, "ground_state": {"method": "r²SCAN+rVV10", "program": "dft", "energy_above_hull_meV_per_atom": 35, "magnetic_order": "none"}, "notes_on_the_results": {"notes": ["Without the coupling, neither edge is a threefold level that lies clear of the other bands, so no split-off energy is given."]}, "run_times": {"this_property": ["r²SCAN single point, 2 runs (8 atoms): 6 s (64 k-points) and 15 s (196 k-points) on 4 vCPUs (Intel Xeon).", "r²SCAN single point with band energies, 4 runs (8 atoms, 64 k-points): from 5 s (bands at 3 k-points) to 13 s (bands at 15 k-points) on 4 vCPUs (Intel Xeon), summing to 35 s.", "r²SCAN+SOC single point with band energies (8 atoms, 64 k-points, with a search for the band edges over many further k-points): 15 s on 16 vCPUs (Intel Xeon).", "Together these used 7.7 vCPU-minutes."]}}